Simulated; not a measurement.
{"material": "VNi₂Ga on Cd₂SeTe(001)", "family": "metallic compounds on III–V and II–VI semiconductors", "design": {"semiconductor": "Cd2SeTe", "face": "(001)", "contact": "VNi2Ga"}, "name": "VNi₂Ga on Cd₂SeTe(001)", "semiconductor": "Cd2SeTe", "semiconductor_face": "(001)", "contact": "VNi2Ga", "contact_structure": "relaxed from COD 1522462", "contact_space_group": "Fm-3m", "spin": "none, so any magnetic order is left out", "terminating_element": null, "segregated_element": null, "method": "Periodic cells of alternating semiconductor and contact, each with two interfaces and its own orientation of the contact, which takes the strain. The learned potential PET-MAD chose each cell's endings and arrangement. Our DFT code then relaxed all but the semiconductor's middle in r²SCAN (PAW, 480 eV). A barrier joins r²SCAN's Fermi level to the bulk's HSE06 band edges through the electrostatic potential in that middle, with spin–orbit coupling in the valence edge. It and the interface energy are means of the cell's two interfaces. The interface energy is against the bulk semiconductor and the strained contact, whose strain energy is the learned potential's, at the chemical potentials given, which are in the middle of any range that is left free, and against the pure element for any added atoms. That with no reservoir has each cell at the potentials that favour it least, of those that the two crystals allow with the difference between the two mixed elements held as given. A relaxation has settled once its forces are under 0.12 eV/Å and the next step promises under 0.03 eV, or once they are under 0.35 eV/Å and two steps have gained under 0.03 eV.", "check_against_measurements": {"summary": "This method failed its comparison with measurements on such contacts. Against 47 published barriers of cleanly laid contacts on III–V crystals, nearly all pure metals and two on an antimony-covered face, it was 0.30 eV off (root mean square), and 0.19 eV too low on average. The difference between two contacts on one crystal was 0.22 eV off, which is worse than the 0.17 eV of predicting none, though the difference between two semiconductors under one metal did beat that. These compounds, the ordered alloys and interface energies are unchecked. So these values are this method's, and aren't known to be a real contact's.", "properties": {}}, "notes": ["with one cell, the barrier is that of the arrangement found, and another search could give a different one", "every interface is clean and at 0 K; the search lets the outer 3 to 4 Å of each crystal mix, which for a reactive metal can take up most or all of the contact, as that may be only 11 Å thick", "the search is short and can miss the lowest arrangement, and the barriers have no image lowering or band bending", "the k-mesh is shifted to leave out the zone's centre, so states at a band's very edge aren't sampled; a negative barrier means that the Fermi level lies in the band, and its size is rough", "VASP supplied the band edges' small steps from the k-mesh to the true extrema, and the spin–orbit shift", "the two mixed elements' chemical potentials differ as the energies of formation of CdSe and CdTe do, or as nearly as the contact allows", "Cd₂SeTe is an ordered crystal, which stands for the alloy with equal parts", "a parent compound's calculated gap is 0.2 to 0.4 eV too narrow, so this crystal's is probably narrower than the real alloy's", "the comparison with measurements above has no II–VI crystal; in a separate one, electron barriers on ZnS, ZnTe and CdTe were nearly 0.4 eV too low"], "caution": "Some of these results are doubtful; see the notes after them.", "electron_barrier_eV": -0.1, "hole_barrier_eV": 1.19, "hse06_band_gap_eV": 1.1, "interface_energy_J_per_m2": 0.88, "interface_energy_with_no_reservoir_J_per_m2": 1.48, "values_are": "means over the cells", "cells_without_a_result": 0, "barrier_standard_error_eV": 0.23, "barrier_standard_error_is": "from the difference between a cell's two interfaces", "chemical_potentials_against_the_elements_eV": {"Cd": -0.55, "Se": -0.95, "Te": -0.55, "V": -0.41, "Ni": -0.2, "Ga": -0.41}, "cells": [{"contact_face": "(100)", "contact_strains_percent": [-0.8, -0.9], "area_angstrom2": 81.0, "formula": "Cd32Ga20Ni48Se21Te16V20", "electron_barrier_eV": -0.1, "hole_barrier_eV": 1.19, "interface_energy_J_per_m2": 0.88, "rough_electron_barriers_at_the_semiconductors_upper_and_lower_faces_from_the_field_in_its_middle_eV": [-0.32, 0.13], "depth_of_the_deepest_atom_whose_bonding_differs_from_the_bulks_angstrom": 4.6, "k_mesh": [4, 4, 1], "largest_force_eV_per_angstrom": 0.028, "relaxation_settled": true, "thickest_mixed_layer_angstrom": 0.0, "contact_atoms": 88, "contact_atoms_over_3.6_angstrom_from_the_semiconductors": 57, "structure_from_the_learned_potential": {"lattice_angstrom": [[9.0, 0.0, 0.0], [0.0, 9.002, 0.0], [3.586, 3.136, 39.702]], "species": ["Ni", "Ni", "Ni", "Ni", "Ni", "Ni", "Ni", "Ni", "Ni", "Ni", "V", "V", "Ga", "Ga", "V", "Ga", "V", "Ga", "Ga", "V", "Ni", "Ni", "Ni", "Ni", "Ni", "Ni", "Ni", "Ni", "Ni", "Se", "Se", "Se", "Se", "Cd", "Cd", "Cd", "Cd", "Te", "Te", "Te", "Te", "Cd", "Cd", "Cd", "Cd", "Se", "Se", "Se", "Se", "Cd", "Cd", "Cd", "Cd", "Te", "Te", "Te", "Te", "Cd", "Cd", "Cd", "Cd", "Se", "Se", "Se", "Se", "Cd", "Cd", "Cd", "Cd", "Te", "Te", "Te", "Te", "Cd", "Cd", "Cd", "Cd", "Se", "Se", "Se", "Se", "Cd", "Cd", "Cd", "Cd", "Te", "Te", "Te", "Te", "Cd", "Cd", "Cd", "Cd", "Se", "Se", "Se", "Se", "Se", "Ni", "Ni", "Ni", "Ni", "Ni", "Ni", "Ni", "Ni", "Ni", "Ga", "Ga", "Ga", "Ga", "V", "Ga", "V", "V", "V", "V", "Ni", "Ni", "Ni", "Ni", "Ni", "Ni", "Ni", "Ni", "Ni", "Ni", "V", "V", "V", "V", "V", "Ga", "Ga", "Ga", "Ga", "Ga", "Ni", "Ni", "Ni", "Ni", "Ni", "Ni", "Ni", "Ni", "Ni", "Ni", "V", "V", "V", "V", "V", "Ga", "Ga", "Ga", "Ga", "Ga"], "cartesian_positions_angstrom": [[0.524, 8.124, -18.371], [6.809, 9.001, -18.428], [5.92, 6.339, -18.364], [7.694, 2.697, -18.357], [1.409, 1.76, -18.311], [8.629, 5.367, -18.287], [4.094, 0.877, -18.275], [2.307, 4.519, -18.216], [4.977, 3.543, -18.24], [3.189, 7.266, -18.196], [4.157, 5.423, -16.883], [5.959, 1.723, -16.884], [6.812, 4.507, -16.9], [3.142, 2.627, -16.832], [0.509, 3.553, -16.841], [8.62, 0.908, -16.87], [7.694, 7.268, -16.85], [1.364, 6.349, -16.825], [5.055, 8.115, -16.842], [2.233, 0.023, -16.784], [5.018, 3.538, -15.601], [2.369, 4.509, -15.594], [4.154, 0.887, -15.507], [7.69, 2.668, -15.497], [8.484, 5.534, -15.516], [5.967, 6.35, -15.502], [3.227, 7.152, -15.46], [0.391, 8.104, -15.402], [6.904, 8.974, -15.342], [0.495, 3.775, -14.344], [4.175, 5.306, -14.257], [2.378, 0.018, -14.201], [5.856, 1.839, -14.177], [8.773, 0.987, -13.615], [7.563, 7.063, -13.498], [2.751, 6.959, -12.328], [6.357, 2.202, -11.291], [0.214, 6.683, -11.163], [0.008, 2.08, -10.985], [5.141, 6.916, -10.967], [3.769, 2.349, -10.834], [4.496, 4.658, -9.342], [4.443, 0.051, -9.259], [0.034, 4.541, -9.3], [8.978, 8.811, -9.254], [6.741, 9.008, -7.8], [6.776, 4.491, -7.857], [2.206, -0.027, -7.781], [2.245, 4.532, -7.812], [6.75, 6.751, -6.324], [6.75, 2.25, -6.324], [2.25, 6.751, -6.324], [2.25, 2.25, -6.324], [0.0, 6.751, -4.631], [0.0, 2.25, -4.631], [4.5, 6.751, -4.631], [4.5, 2.25, -4.631], [0.0, 0.0, -2.94], [0.0, 4.501, -2.94], [4.5, 0.0, -2.94], [4.5, 4.501, -2.94], [6.75, 9.002, -1.47], [6.75, 4.501, -1.47], [2.25, 0.0, -1.47], [2.25, 4.501, -1.47], [6.75, 6.751, 0.0], [6.75, 2.25, 0.0], [2.25, 6.751, 0.0], [2.25, 2.25, 0.0], [0.0, 6.751, 1.693], [0.0, 2.25, 1.693], [4.5, 6.751, 1.693], [4.5, 2.25, 1.693], [0.0, 0.0, 3.384], [0.0, 4.501, 3.384], [4.5, 0.0, 3.384], [4.5, 4.501, 3.384], [6.75, 9.002, 4.854], [6.75, 4.501, 4.854], [2.25, 0.0, 4.854], [2.25, 4.501, 4.854], [6.75, 6.751, 6.324], [6.75, 2.25, 6.324], [2.25, 6.751, 6.324], [2.25, 2.25, 6.324], [-0.019, 6.604, 8.1], [0.033, 2.566, 8.065], [4.473, 6.764, 8.013], [4.507, 2.098, 8.056], [4.969, 4.456, 9.467], [3.856, 8.838, 9.75], [9.059, 0.115, 9.292], [0.3, 4.746, 10.39], [6.636, 5.867, 11.334], [1.612, 7.787, 11.312], [3.188, 3.945, 11.43], [8.335, 2.052, 11.655], [5.369, 0.612, 11.724], [3.278, 8.679, 12.736], [0.53, 0.334, 12.756], [7.72, 4.156, 12.633], [8.6, 6.666, 12.639], [5.015, 4.89, 12.796], [1.214, 3.218, 12.529], [2.03, 5.746, 12.472], [5.919, 7.583, 12.844], [4.13, 2.302, 12.861], [3.966, 6.708, 14.013], [2.227, 1.427, 14.071], [7.74, 8.482, 14.123], [5.989, 3.14, 14.14], [1.391, 7.555, 14.049], [0.486, 4.912, 14.158], [6.851, 5.804, 14.124], [8.552, 2.235, 14.108], [3.073, 4.094, 14.072], [5.071, 0.486, 14.181], [1.378, 3.128, 15.642], [4.93, 4.946, 15.464], [3.174, 8.566, 15.434], [2.275, 5.847, 15.67], [8.654, 6.72, 15.66], [5.821, 7.577, 15.469], [4.038, 2.31, 15.492], [6.854, 1.326, 15.551], [7.744, 4.033, 15.675], [0.521, 0.42, 15.527], [4.106, 6.753, 17.008], [0.513, 4.931, 17.094], [5.857, 3.144, 17.017], [2.307, 1.311, 17.028], [7.681, 8.528, 17.006], [8.605, 2.193, 17.05], [4.964, 0.432, 16.95], [1.43, 7.696, 17.047], [6.739, 5.852, 16.985], [3.217, 4.031, 17.049], [0.459, 0.432, 18.547], [5.892, 7.666, 18.469], [2.351, 5.882, 18.478], [7.643, 4.062, 18.421], [4.114, 2.19, 18.491], [5.016, 4.952, 18.524], [1.395, 3.078, 18.501], [6.748, 1.301, 18.417], [3.265, 8.512, 18.516], [8.556, 6.779, 18.43], [1.376, 7.623, 19.923], [6.811, 5.852, 19.93], [3.188, 4.037, 19.891], [8.54, 2.246, 19.911], [5.027, 0.432, 19.959], [5.918, 3.122, 19.925], [2.326, 1.293, 19.931], [7.664, 8.539, 19.986], [4.135, 6.738, 19.978], [0.461, 4.951, 19.9]]}, "structure_relaxed_in_r2scan": {"lattice_angstrom": [[9.0, 0.0, 0.0], [0.0, 9.002, 0.0], [3.535, 3.142, 39.72]], "species": ["Ni", "Ni", "Ni", "Ni", "Ni", "Ni", "Ni", "Ni", "Ni", "Ni", "V", "V", "Ga", "Ga", "V", "Ga", "V", "Ga", "Ga", "V", "Ni", "Ni", "Ni", "Ni", "Ni", "Ni", "Ni", "Ni", "Ni", "Se", "Se", "Se", "Se", "Cd", "Cd", "Cd", "Cd", "Te", "Te", "Te", "Te", "Cd", "Cd", "Cd", "Cd", "Se", "Se", "Se", "Se", "Cd", "Cd", "Cd", "Cd", "Te", "Te", "Te", "Te", "Cd", "Cd", "Cd", "Cd", "Se", "Se", "Se", "Se", "Cd", "Cd", "Cd", "Cd", "Te", "Te", "Te", "Te", "Cd", "Cd", "Cd", "Cd", "Se", "Se", "Se", "Se", "Cd", "Cd", "Cd", "Cd", "Te", "Te", "Te", "Te", "Cd", "Cd", "Cd", "Cd", "Se", "Se", "Se", "Se", "Se", "Ni", "Ni", "Ni", "Ni", "Ni", "Ni", "Ni", "Ni", "Ni", "Ga", "Ga", "Ga", "Ga", "V", "Ga", "V", "V", "V", "V", "Ni", "Ni", "Ni", "Ni", "Ni", "Ni", "Ni", "Ni", "Ni", "Ni", "V", "V", "V", "V", "V", "Ga", "Ga", "Ga", "Ga", "Ga", "Ni", "Ni", "Ni", "Ni", "Ni", "Ni", "Ni", "Ni", "Ni", "Ni", "V", "V", "V", "V", "V", "Ga", "Ga", "Ga", "Ga", "Ga"], "cartesian_positions_angstrom": [[0.615, 8.159, -18.335], [6.852, 9.034, -18.413], [5.94, 6.406, -18.346], [7.704, 2.67, -18.328], [1.46, 1.737, -18.314], [8.709, 5.359, -18.264], [4.138, 0.871, -18.328], [2.364, 4.518, -18.242], [5.013, 3.52, -18.29], [3.253, 7.348, -18.208], [4.172, 5.433, -16.888], [5.954, 1.758, -16.865], [6.821, 4.522, -16.952], [3.206, 2.63, -16.865], [0.563, 3.551, -16.859], [8.658, 0.904, -16.903], [7.756, 7.272, -16.82], [1.447, 6.365, -16.854], [5.114, 8.156, -16.822], [2.347, 0.035, -16.754], [5.048, 3.584, -15.615], [2.389, 4.496, -15.63], [4.179, 0.918, -15.475], [7.747, 2.69, -15.557], [8.578, 5.451, -15.632], [5.988, 6.328, -15.551], [3.292, 7.16, -15.486], [0.505, 8.148, -15.469], [6.971, 9.013, -15.367], [0.555, 3.745, -14.328], [4.174, 5.322, -14.237], [2.461, -0.006, -14.127], [5.918, 1.883, -14.174], [8.88, 1.024, -13.711], [7.726, 7.029, -13.669], [2.729, 6.955, -12.293], [6.349, 2.204, -11.398], [0.162, 6.681, -11.161], [0.012, 2.097, -10.977], [5.086, 6.892, -10.888], [3.768, 2.339, -10.796], [4.471, 4.633, -9.294], [4.418, 0.056, -9.224], [0.012, 4.518, -9.304], [8.954, 8.838, -9.265], [6.732, 9.006, -7.774], [6.771, 4.491, -7.822], [2.172, -0.029, -7.754], [2.212, 4.53, -7.779], [6.75, 6.751, -6.324], [6.75, 2.25, -6.324], [2.25, 6.751, -6.324], [2.25, 2.25, -6.324], [0.0, 6.751, -4.631], [0.0, 2.25, -4.631], [4.5, 6.751, -4.631], [4.5, 2.25, -4.631], [0.0, 0.0, -2.94], [0.0, 4.501, -2.94], [4.5, 0.0, -2.94], [4.5, 4.501, -2.94], [6.75, 9.002, -1.47], [6.75, 4.501, -1.47], [2.25, 0.0, -1.47], [2.25, 4.501, -1.47], [6.75, 6.751, 0.0], [6.75, 2.25, 0.0], [2.25, 6.751, 0.0], [2.25, 2.25, 0.0], [0.0, 6.751, 1.693], [0.0, 2.25, 1.693], [4.5, 6.751, 1.693], [4.5, 2.25, 1.693], [0.0, 0.0, 3.384], [0.0, 4.501, 3.384], [4.5, 0.0, 3.384], [4.5, 4.501, 3.384], [6.75, 9.002, 4.854], [6.75, 4.501, 4.854], [2.25, 0.0, 4.854], [2.25, 4.501, 4.854], [6.75, 6.751, 6.324], [6.75, 2.25, 6.324], [2.25, 6.751, 6.324], [2.25, 2.25, 6.324], [-0.018, 6.522, 8.087], [0.024, 2.575, 8.024], [4.478, 6.793, 8.017], [4.509, 2.091, 8.049], [5.013, 4.462, 9.468], [3.712, 8.84, 9.794], [9.086, 0.091, 9.179], [0.356, 4.81, 10.595], [6.655, 5.884, 11.324], [1.468, 7.816, 11.291], [3.201, 3.968, 11.4], [8.414, 2.106, 11.605], [5.314, 0.613, 11.714], [3.232, 8.628, 12.675], [0.504, 0.384, 12.827], [7.669, 4.123, 12.679], [8.595, 6.72, 12.671], [4.994, 4.934, 12.8], [1.304, 3.177, 12.639], [2.176, 5.838, 12.508], [5.909, 7.616, 12.865], [4.12, 2.316, 12.888], [3.984, 6.745, 14.046], [2.265, 1.388, 14.095], [7.708, 8.51, 14.155], [5.956, 3.17, 14.18], [1.398, 7.599, 14.055], [0.5, 4.956, 14.1], [6.821, 5.816, 14.119], [8.54, 2.242, 14.101], [3.115, 4.123, 14.079], [5.028, 0.49, 14.171], [1.331, 3.155, 15.534], [4.91, 4.984, 15.518], [3.178, 8.562, 15.477], [2.264, 5.871, 15.661], [8.676, 6.712, 15.594], [5.826, 7.597, 15.494], [4.015, 2.331, 15.52], [6.844, 1.344, 15.579], [7.79, 4.06, 15.664], [0.517, 0.43, 15.523], [4.09, 6.774, 17.034], [0.514, 4.947, 17.097], [5.87, 3.172, 17.01], [2.277, 1.338, 17.03], [7.693, 8.533, 17.025], [8.619, 2.211, 17.054], [4.951, 0.439, 16.954], [1.407, 7.698, 17.06], [6.774, 5.883, 16.992], [3.169, 4.047, 17.049], [0.474, 0.432, 18.571], [5.898, 7.689, 18.492], [2.342, 5.904, 18.512], [7.63, 4.078, 18.423], [4.093, 2.198, 18.454], [5.0, 4.976, 18.49], [1.412, 3.074, 18.534], [6.729, 1.312, 18.381], [3.24, 8.537, 18.535], [8.566, 6.824, 18.509], [1.39, 7.651, 19.958], [6.781, 5.853, 19.926], [3.201, 4.045, 19.904], [8.545, 2.268, 19.907], [5.018, 0.459, 19.971], [5.896, 3.134, 19.892], [2.344, 1.317, 19.983], [7.654, 8.589, 20.009], [4.12, 6.739, 19.998], [0.461, 4.955, 19.896]]}}], "notes_on_the_results": {"notes": ["in cell 1 the two interfaces together are rich in the semiconductor's anions, as the search could choose among a face's endings and add atoms; a real contact with fewer to draw on could have another barrier", "at electron barriers under 0.14 eV the Fermi level is inside r²SCAN's own conduction band, whose electrons may hold the barrier up", "the search could add or remove atoms at the chemical potentials given, as if from a reservoir, and the interface energy includes what that gained; had the two crystals been their only source, with pure elements left over or the alloy's proportions shifted, the same cells would give 1.48 J/m², or less if those elements reacted in turn", "along (001) this ordered alloy is a stack of pure planes, and the search tried only three of each face's four endings, so which parent compound's layer meets the contact, and a surplus of up to a plane, may come from that limit or from only a slight preference"]}, "run_times": ["structure search with the learned potential PET-MAD (157 atoms): 956 s on 16 vCPUs (AMD EPYC).", "r²SCAN relaxation in our DFT code (157 atoms): 786 s on 16 vCPUs (Intel Xeon).", "r²SCAN single point in our DFT code (157 atoms): 884 s on 60 vCPUs (Intel Xeon)."]}